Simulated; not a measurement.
{"material": "amorphous SiO₂/largely crystalline HfO₂ with an oxide layer of 75% Sc and 25% Sm", "family": "dipole layers between amorphous silica and largely crystalline hafnia", "design": {"dopant": "Sm", "codopant": "Sc", "share": 75}, "added_cations_1e14_per_cm2": {"Sc": 5.44, "Sm": 1.81}, "method": "Learned potentials made this structure. NEP89 quenched the two films, and PET-MAD relaxed them, and then, with every mass set to 25 u, melted the middle of the stack at 5000 K, held it at 3200 K for 4.5 ps, cooled it to 1400 K in 9 ps and then to 100 K, and relaxed it. r²SCAN in our DFT code at 500 eV (PAW, Γ point, dipole correction) then relaxed it for up to 12 steps, towards 0.12 eV/Å. Atoms tagged 0 stayed where the potentials put them, and those tagged 2 moved as one body. The undoped stacks' and crystalline oxides' values were calculated beforehand in our DFT code, with the same PAW files. A threshold shift is the vacuum step of a blank, which is the same stack with a layer of HfO₂, less this stack's. The learned potential is poor for open 4f shells, so it melted Y in place of Sm, and only the DFT relaxation tells the two apart. There Sm is trivalent, with its 4f electrons held in the core, so their levels are left out of the gap.", "check_against_measurements": "This method missed its check: for six elements, differences between mean shifts were 0.32 V off, where 0.25 was allowed and predicting no change gives 0.44. That supports a large change's direction, and not its size. The other quantities are unchecked. Measured with Sc alone, in other stacks: −0.05 V for a whole film of its oxide, with fixed charge taken out (Adachi et al., ECS Transactions 11(4), 157, 2007). No measured shift was compared for Sm.", "limits": "There is no silicon channel, gate metal or fixed charge, and the layer was put at the interface by hand. The potentials have no explicit long-range electrostatics. PET-MAD's energies favour large dipoles more than r²SCAN's do, so it probably exaggerates differences between layers. The slab's free faces can set its gap. The melt's height is fixed by an assumed volume for each oxide, which the added thickness mostly repeats.", "note": "This is one small glass. Its step scatters from glass to glass by 0.6 to 1.2 V, depending on the layer, so only the mean of many is a prediction. A state's shares are as our DFT code divides it among the atoms, and another division would give other shares.", "caution": "Some of these results are doubtful; see the notes after them.", "zero_of_the_shifts": "The blank only adds HfO₂ to HfO₂, which should shift nothing, yet its vacuum step lies 0.26 ± 0.05 V from that of the stack with no layer, for an unknown cause. So the zero of these shifts is unsure by about that much, and those from the blank were mostly more negative than the measured ones. This layer's mean shift is negative from the blank and positive from the stack with no layer, so the calculation doesn't show which way it moves a threshold.", "threshold_shift_of_all_cells_V": {"mean": -0.193, "standard_error": 0.064, "cells": 128, "mean_from_the_stack_with_no_layer": 0.072}, "r2SCAN": {"vacuum_step_hafnia_less_silica_eV": -0.539, "slab_gap_eV": 4.291, "highest_filled_state_shares": {"Si": 0.0, "O": 0.95, "Hf": 0.05, "Sc": 0.0, "Sm": 0.0}, "lowest_empty_state_shares": {"Si": 0.04, "O": 0.44, "Hf": 0.11, "Sc": 0.33, "Sm": 0.08}, "threshold_shift_V": -0.853, "largest_force_left_eV_per_angstrom": 0.105, "dopants": {"Sc": {"effective_coordination_number": 5.05, "oxygen_bond_angstrom": 2.088, "share_of_its_oxygens_on_Si": 0.32, "share_of_its_oxygens_on_Hf": 0.72}, "Sm": {"effective_coordination_number": 4.58, "oxygen_bond_angstrom": 2.321, "share_of_its_oxygens_on_Si": 0.22, "share_of_its_oxygens_on_Hf": 0.67}}, "Si_O_Si_bridges": 44, "oxygens_on_one_Si": 8, "O_O_bonds": 0}, "structure_from_the_learned_potentials": {"cell_angstrom": [10.5, 10.5, 29.0], "elements": "Si O O O O O O O O O Si Si O Si O O O O O Si O O Si Si Si O O Si O O O O O Si Si Si Si O O O Si O Si O O Si O Si O O O O O O O Si Si O O Si O Si Si O O Si O O O O O Si Hf Hf O Hf Hf O O O Hf O Hf O O O O O O O O O O O Hf Hf O O O O O O O O O O O Hf O O O Hf O Hf Hf O Hf O O Hf O Hf Hf O O Hf O O Hf O O Hf Hf O Hf O O O Hf O Hf O O Hf O O O Sc O O O O O O Sm O Sc Sc O Sc O Sm Sc Sc", "tags": "01001000000011111010000110011010001111010101011010101011001001100001111011121212221222222221112211222112122112121211121212221112211121211112122111111111111111111111", "positions_angstrom": [[1.001, 0.464, 6.326], [0.977, 9.279, 9.957], [0.733, 9.462, 5.699], [10.414, 1.648, 5.985], [3.065, 8.739, 11.808], [9.079, 9.995, 8.663], [3.467, 5.588, 7.538], [7.79, 6.24, 5.338], [2.524, 7.428, 5.713], [0.857, 7.606, 7.651], [3.625, 1.691, 6.79], [9.263, 5.832, 5.921], [7.868, 4.94, 9.608], [4.394, 9.677, 11.849], [8.142, 0.621, 14.612], [5.933, 4.376, 11.141], [7.141, 6.618, 11.793], [1.061, 4.887, 7.888], [10.434, 1.791, 15.207], [0.24, 6.236, 8.281], [2.949, 3.075, 7.276], [9.174, 3.035, 8.018], [0.988, 7.881, 6.048], [6.7, 5.67, 10.51], [2.286, 3.989, 11.288], [4.939, 6.402, 5.39], [7.831, 2.153, 5.96], [0.372, 1.419, 11.687], [0.031, 6.392, 9.874], [4.55, 7.909, 7.47], [5.058, 2.067, 10.124], [6.599, 3.22, 8.018], [0.977, 0.293, 7.932], [2.572, 4.368, 8.151], [9.154, 1.895, 14.222], [0.067, 10.388, 9.18], [0.311, 6.334, 11.462], [7.594, 8.995, 10.532], [10.41, 6.859, 5.328], [5.792, 8.95, 12.395], [3.802, 6.824, 6.505], [7.648, 2.488, 10.317], [9.294, 2.764, 6.394], [9.737, 5.958, 12.562], [5.089, 1.95, 6.122], [7.271, 8.267, 11.966], [2.766, 4.084, 9.733], [7.906, 3.385, 8.995], [1.256, 2.761, 11.521], [3.947, 0.714, 8.023], [4.269, 0.409, 12.867], [9.305, 6.053, 7.545], [10.332, 1.106, 10.2], [6.349, 5.993, 7.5], [1.643, 5.435, 11.696], [6.214, 2.746, 11.083], [7.565, 9.588, 8.994], [6.233, 4.165, 5.563], [0.708, 7.876, 12.03], [6.339, 5.727, 5.893], [6.504, 0.295, 8.768], [5.002, 0.69, 9.265], [1.539, 9.17, 11.471], [2.498, 0.951, 5.878], [7.126, 8.416, 7.975], [6.422, 2.822, 6.431], [9.533, 4.225, 5.668], [9.665, 1.583, 12.695], [5.778, 6.796, 9.73], [3.393, 3.857, 12.423], [4.567, 10.015, 10.276], [5.906, 7.376, 8.205], [3.146, 5.572, 18.178], [9.031, 3.286, 19.253], [5.306, 1.522, 15.099], [8.784, 6.997, 23.243], [5.023, 7.982, 16.107], [1.78, 8.251, 21.659], [5.138, 1.777, 17.911], [1.783, 0.277, 21.853], [3.532, 9.663, 22.142], [5.282, 8.251, 21.661], [5.328, 8.256, 19.578], [0.036, 5.847, 23.666], [3.532, 3.04, 23.614], [8.783, 5.525, 21.857], [0.033, 8.287, 23.615], [5.281, 3.001, 21.657], [7.029, 3.039, 23.613], [7.032, 8.29, 23.618], [3.534, 0.6, 23.667], [6.446, 9.135, 15.213], [2.511, 3.667, 17.8], [5.018, 4.466, 18.045], [3.533, 4.412, 22.142], [0.033, 9.662, 22.145], [9.024, 7.045, 15.522], [6.433, 6.432, 16.18], [0.033, 3.039, 23.612], [7.032, 0.6, 23.672], [1.783, 3.002, 21.657], [2.443, 0.814, 16.58], [10.463, 9.301, 14.936], [3.533, 5.85, 23.67], [3.611, 7.021, 19.462], [8.782, 8.252, 21.661], [5.285, 0.276, 21.853], [1.326, 2.532, 16.367], [6.868, 3.781, 16.407], [5.282, 5.526, 21.854], [2.105, 9.134, 17.753], [7.032, 9.662, 22.147], [1.208, 6.871, 15.052], [1.784, 6.997, 23.241], [5.036, 2.994, 19.505], [8.462, 3.326, 14.204], [6.957, 5.329, 17.816], [8.782, 0.275, 21.858], [3.688, 6.238, 16.39], [5.283, 1.747, 23.241], [8.512, 1.393, 19.126], [8.782, 1.748, 23.242], [5.282, 6.997, 23.243], [7.031, 5.85, 23.667], [0.095, 9.412, 19.94], [8.519, 9.173, 15.486], [7.023, 3.893, 19.69], [0.033, 0.6, 23.668], [1.784, 1.749, 23.24], [6.488, 6.823, 19.02], [3.497, 9.485, 19.986], [1.784, 2.924, 19.55], [7.031, 4.413, 22.142], [0.342, 2.351, 18.239], [0.034, 4.413, 22.142], [8.948, 4.872, 17.887], [0.89, 4.48, 15.834], [0.138, 4.126, 20.092], [8.742, 9.998, 19.262], [1.785, 5.527, 21.851], [1.824, 8.234, 19.452], [3.529, 8.29, 23.612], [8.782, 3.001, 21.659], [5.016, 3.081, 16.284], [3.041, 3.072, 15.201], [1.269, 0.115, 12.166], [4.972, 9.098, 17.751], [10.205, 7.46, 13.913], [5.104, 4.261, 14.478], [3.329, 1.651, 19.641], [6.171, 2.137, 12.557], [1.284, 6.528, 18.29], [8.671, 9.399, 17.416], [3.551, 8.755, 15.094], [7.168, 4.925, 14.536], [3.445, 4.263, 20.037], [3.615, 0.212, 18.171], [4.295, 2.47, 13.515], [6.938, 9.527, 20.013], [0.013, 6.02, 16.638], [8.292, 8.552, 13.171], [2.668, 5.222, 14.62], [1.85, 9.449, 15.792], [6.202, 0.247, 13.973]]}, "structure_after_r2SCAN": {"cell_angstrom": [10.5, 10.5, 29.0], "elements": "Si O O O O O O O O O Si Si O Si O O O O O Si O O Si Si Si O O Si O O O O O Si Si Si Si O O O Si O Si O O Si O Si O O O O O O O Si Si O O Si O Si Si O O Si O O O O O Si Hf Hf O Hf Hf O O O Hf O Hf O O O O O O O O O O O Hf Hf O O O O O O O O O O O Hf O O O Hf O Hf Hf O Hf O O Hf O Hf Hf O O Hf O O Hf O O Hf Hf O Hf O O O Hf O Hf O O Hf O O O Sc O O O O O O Sm O Sc Sc O Sc O Sm Sc Sc", "tags": "01001000000011111010000110011010001111010101011010101011001001100001111011121212221222222221112211222112122112121211121212221112211121211112122111111111111111111111", "positions_angstrom": [[1.001, 0.464, 6.326], [0.924, 9.263, 9.948], [0.733, 9.462, 5.699], [10.414, 1.648, 5.985], [3.01, 8.722, 11.738], [9.079, 9.995, 8.663], [3.467, 5.588, 7.538], [7.79, 6.24, 5.338], [2.524, 7.428, 5.713], [0.857, 7.606, 7.651], [3.625, 1.691, 6.79], [9.263, 5.832, 5.921], [7.862, 4.94, 9.604], [4.343, 9.646, 11.8], [8.047, 0.594, 14.569], [5.915, 4.359, 11.124], [7.094, 6.599, 11.778], [1.061, 4.887, 7.888], [10.372, 1.767, 15.079], [0.24, 6.236, 8.281], [2.949, 3.075, 7.276], [9.174, 3.035, 8.018], [0.988, 7.881, 6.048], [6.677, 5.651, 10.494], [2.23, 3.979, 11.279], [4.939, 6.402, 5.39], [7.831, 2.153, 5.96], [0.313, 1.414, 11.67], [0.032, 6.387, 9.871], [4.55, 7.909, 7.47], [5.042, 2.061, 10.098], [6.599, 3.22, 8.018], [0.977, 0.293, 7.932], [2.572, 4.368, 8.151], [9.064, 1.841, 14.142], [0.058, 10.396, 9.17], [0.266, 6.326, 11.466], [7.575, 8.985, 10.521], [10.41, 6.859, 5.328], [5.716, 8.888, 12.341], [3.802, 6.824, 6.505], [7.635, 2.484, 10.31], [9.294, 2.764, 6.394], [9.661, 5.955, 12.526], [5.089, 1.95, 6.122], [7.207, 8.25, 11.937], [2.714, 4.072, 9.731], [7.906, 3.385, 8.995], [1.18, 2.777, 11.567], [3.947, 0.714, 8.023], [4.211, 0.388, 12.796], [9.305, 6.053, 7.545], [10.354, 1.146, 10.148], [6.349, 5.993, 7.5], [1.595, 5.423, 11.73], [6.192, 2.729, 11.069], [7.565, 9.588, 8.994], [6.233, 4.165, 5.563], [0.663, 7.866, 12.026], [6.339, 5.727, 5.893], [6.504, 0.295, 8.768], [5.0, 0.678, 9.256], [1.482, 9.161, 11.458], [2.498, 0.951, 5.878], [7.126, 8.416, 7.975], [6.422, 2.822, 6.431], [9.533, 4.225, 5.668], [9.546, 1.505, 12.606], [5.755, 6.78, 9.717], [3.382, 3.839, 12.35], [4.555, 9.984, 10.234], [5.906, 7.376, 8.205], [3.003, 5.601, 18.119], [8.847, 3.3, 19.146], [5.212, 1.507, 15.042], [8.583, 7.001, 23.15], [4.88, 8.001, 16.038], [1.579, 8.255, 21.566], [4.969, 1.784, 17.838], [1.583, 0.28, 21.76], [3.332, 9.667, 22.05], [5.082, 8.255, 21.568], [5.124, 8.288, 19.494], [-0.165, 5.851, 23.574], [3.332, 3.044, 23.521], [8.582, 5.528, 21.764], [-0.168, 8.291, 23.522], [5.08, 3.004, 21.564], [6.828, 3.043, 23.52], [6.832, 8.293, 23.525], [3.333, 0.604, 23.574], [6.331, 9.131, 15.148], [2.298, 3.734, 17.71], [4.857, 4.459, 17.934], [3.332, 4.416, 22.049], [-0.168, 9.666, 22.052], [8.873, 7.028, 15.447], [6.29, 6.451, 16.111], [-0.167, 3.042, 23.519], [6.831, 0.604, 23.579], [1.583, 3.006, 21.564], [2.279, 0.789, 16.472], [10.305, 9.313, 14.87], [3.333, 5.853, 23.577], [3.42, 7.045, 19.413], [8.581, 8.255, 21.568], [5.084, 0.28, 21.76], [1.215, 2.537, 16.274], [6.796, 3.794, 16.345], [5.081, 5.53, 21.761], [1.922, 9.124, 17.67], [6.832, 9.666, 22.054], [1.074, 6.973, 15.079], [1.584, 7.0, 23.148], [4.851, 3.002, 19.415], [8.374, 3.269, 14.109], [6.792, 5.36, 17.735], [8.581, 0.279, 21.765], [3.568, 6.278, 16.345], [5.083, 1.751, 23.148], [8.368, 1.394, 19.024], [8.582, 1.751, 23.149], [5.082, 7.001, 23.15], [6.83, 5.854, 23.574], [-0.089, 9.418, 19.857], [8.376, 9.149, 15.471], [6.84, 3.896, 19.589], [-0.167, 0.603, 23.575], [1.583, 1.752, 23.148], [6.236, 6.82, 18.942], [3.295, 9.509, 19.894], [1.591, 2.959, 19.45], [6.831, 4.417, 22.049], [0.174, 2.378, 18.118], [-0.167, 4.416, 22.049], [8.791, 4.934, 17.822], [0.728, 4.485, 15.696], [-0.065, 4.128, 19.999], [8.556, 10.002, 19.218], [1.585, 5.53, 21.758], [1.635, 8.239, 19.372], [3.328, 8.294, 23.52], [8.581, 3.005, 21.566], [4.96, 3.094, 16.207], [2.959, 3.068, 15.146], [1.216, 0.109, 12.144], [4.781, 9.126, 17.658], [10.08, 7.49, 13.893], [5.034, 4.238, 14.403], [3.122, 1.679, 19.528], [6.118, 2.106, 12.529], [1.122, 6.515, 18.223], [8.514, 9.348, 17.393], [3.429, 8.733, 14.977], [7.154, 5.003, 14.392], [3.264, 4.281, 19.938], [3.414, 0.229, 18.076], [4.204, 2.443, 13.481], [6.735, 9.545, 19.927], [-0.128, 6.003, 16.589], [8.211, 8.539, 13.142], [2.563, 5.272, 14.513], [1.694, 9.377, 15.708], [6.117, 0.242, 13.926]]}, "notes_on_the_results": {"known_limit": "Where our DFT code holds a lanthanide's 4f shell in the core, it uses pslibrary's PAW files with an added f projector. That projector was set by agreement with VASP, so a repeat in VASP isn't wholly independent. "}, "run_times": ["melt and quench of 2 cells with the learned potential PET-MAD, 64 runs (164 atoms): 2,531 to 5,647 s each on 4 vCPUs (AMD EPYC, Intel Xeon).", "r²SCAN relaxation in our DFT code, 128 runs (164 atoms): 131 to 772 s each on 16 vCPUs (AMD EPYC, Intel Xeon).", "HSE06 single point in our DFT code, 4 runs (164 atoms): 539 to 1,003 s each on 16 vCPUs (AMD EPYC, Intel Xeon)."]}